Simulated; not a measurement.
{"formula": "Na2In2GeSe6", "space_group": "Cc", "property": "relaxed structure and ground state", "method": {"name": "BLYP", "program": "dft", "in_general": "The crystal is relaxed with density functional theory in a plane-wave PAW code, using BLYP, a GGA functional, with spin. DFT starts from a learned potential's guess (PET-MAD or PET-OMat) where that lies near the starting structure, and from the starting structure too where the guess goes far. A few collinear magnetic orders are tried wherever a moment survives, and the relaxation keeps the starting symmetry unless such an order lowers it. All this is at 0 K, for perfectly ordered crystals, without zero-point energy, spin–orbit coupling, a Hubbard U or long-range dispersion forces."}, "structure": {"cell": {"a": 13.208, "b": 8.548, "c": 13.46, "beta": 108.67}, "sites": [["Na", "4a", 0, 0.0783, 0], ["Na", "4a", 0.2218, 0.2891, 0.6762], ["In", "4a", 0.0404, 0.4188, 0.3171], ["In", "4a", 0.3618, 0.0567, 0.014], ["Ge", "4a", 0.2949, 0.2181, 0.2581], ["Se", "4a", 0.0228, 0.2778, 0.4873], ["Se", "4a", 0.2202, 0.0019, 0.8218], ["Se", "4a", 0.2213, 0.233, 0.0703], ["Se", "4a", 0.2495, 0.4554, 0.3352], ["Se", "4a", 0.4201, 0.1993, 0.633], ["Se", "4a", 0.4879, 0.2252, 0.3099]], "relaxed_in": "BLYP", "starting_structure": "a measured one from the Crystallography Open Database", "before_relaxation": {"space_group": "Cc", "cell": {"a": 12.707, "b": 8.116, "c": 12.76, "beta": 108.7}, "sites": [["Na", "4a", 0, 0.0736, 0], ["Na", "4a", 0.2173, 0.317, 0.6601], ["In", "4a", 0.0325, 0.4233, 0.3082], ["In", "4a", 0.3487, 0.0663, 0.0032], ["Ge", "4a", 0.2877, 0.2244, 0.2525], ["Se", "4a", 0.0147, 0.2762, 0.4789], ["Se", "4a", 0.208, 0.006, 0.8069], ["Se", "4a", 0.2128, 0.2582, 0.0606], ["Se", "4a", 0.2452, 0.4588, 0.341], ["Se", "4a", 0.4122, 0.1953, 0.6214], ["Se", "4a", 0.4817, 0.2344, 0.2987]]}}, "values": {"volume_Å3_per_atom": 32.72, "density_g_per_cm3": 3.79, "formation_energy_eV_per_atom": -0.738, "band_gap_eV": 1.21, "least_direct_gap_eV": 1.21, "magnetic_order": "none"}, "measured": ["Measured at an unlisted temperature: a = 12.707 Å, b = 8.116 Å, c = 12.760 Å and β = 108.70° (Zhou et al., Dalton Transactions, 2016; COD 7038848). The relaxed volume is 15.5% larger. In the measured cell, the relaxed fractional coordinates put every atom within 0.26 Å of its measured place."], "notes_on_the_results": {"notes": ["Relaxed Na₂In₂GeSe₆: space group Cc, 22 atoms in the primitive cell, 32.72 Å³ per atom, 3.79 g/cm³", "Neighbours: Na1 has 5 Se (2 at 3.02, 2 at 3.07 and 1 at 3.35 Å) [distorted NaSe₅ trigonal bipyramid]. Na2 has 4 Se at 2.96 to 3.15 Å [NaSe₄, with angles of 96 to 120°]. In1 and In2 have 4 Se at 2.66 to 2.71 Å [InSe₄ tetrahedron, angles 92 to 116°]. Ge has 4 Se at 2.40 to 2.44 Å [GeSe₄ tetrahedron, angles 104 to 116°]. Se1 and Se5 have 2 In at 2.66 to 2.68 Å (100 to 103° apart) and 2 Na at 2.96 to 3.07 Å. Se2, Se3 and Se6 have 1 Ge at 2.40 to 2.42 Å, 1 In at 2.68 to 2.70 Å and 1 Na at 3.02 to 3.15 Å. Se4 has 1 Ge at 2.44 Å, 1 In at 2.71 Å and 2 Na at 3.00 and 3.35 Å. The shortest Na–Ge distance is 3.91 Å and In–Ge 3.92 Å.", "DFT ends in this structure both from the starting structure and from a learned potential's guess.", "Formation energy: −0.738 eV per atom, from bcc Na (space group Im-3m), tetragonal In (space group I4/mmm), Ge (space group Fd-3m) and trigonal Se (space group P3_121).", "Magnetism: no moments survive from a start with parallel spins.", "Band gap (BLYP): 1.21 eV, direct, at Γ."]}, "run_times": {"this_calculation": ["The learned potential PET-MAD, first guess at the structure, which DFT may not use (22 atoms): 12 s on 4 vCPUs (AMD EPYC).", "BLYP single point, 2 runs (22 atoms, 18 k-points, spin-polarised): 37 s each on 4 vCPUs (AMD EPYC).", "BLYP single point (22 atoms, 64 k-points): 16 s on 16 vCPUs (AMD EPYC).", "BLYP relaxation, 2 runs (22 atoms): 44 s (18 k-points, 8 steps) and 48 s (15 k-points, 7 steps) on 16 vCPUs (Intel Xeon).", "BLYP single point with band energies (22 atoms, 18 k-points, bands at 51 k-points): 20 s on 16 vCPUs (AMD EPYC).", "BLYP single point with band energies, 2 runs (22 atoms, 18 k-points): 30 s (bands at 9 k-points) and 31 s (bands at 10 k-points) on 4 vCPUs (AMD EPYC).", "Together these used 44 vCPU-minutes."]}}